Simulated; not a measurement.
{"material": "amorphous P₀.₉Ca₀.₁O₂.₃₅ on GaN", "family": "amorphous insulators on GaN and silicon carbide", "design": {"channel": "GaN", "host": "P", "guest": "Ca", "share": 0.1, "nitrogen": 0}, "what": "one cell of amorphous P₀.₉Ca₀.₁O₂.₃₅", "formula": "Ca3O78P30", "method": "Quenched from the melt with the learned potential PET-MAD, which also gave the vibrations, and relaxed with its cell in r²SCAN (our DFT code). The gap with vibrations is from one snapshot, so its difference from the gap at rest is noisy. A gap is at Γ. It passes over one filled level for every 20 anions, and up to as many empty ones that are spread over fewer than ten atoms. The optical permittivity is from r²SCAN in VASP.", "check_against_measurements": {"summary": "Barriers for holes were compared with 18 photoemission values from three groups, mostly of simple oxides on GaN. A change of insulator within one group's values was 0.63 eV off, against 1.03 eV for predicting no change, but among the metal oxides alone it was hardly better than predicting no change. Barriers for electrons failed the same check (1.6 eV off, no better than no change), and oxynitrides, the interface's own dipole and the other properties are unchecked.", "properties": {"barrier for holes": {"bar": "missed, with an error in a change of 0.63 eV, where 0.5 was allowed and predicting no change gives 1.03", "least_change_taken_as_resolved": "0.65 eV"}}, "failed": {"barrier for electrons": "an error in a change of 1.63 eV, against a bar of 0.50 and 1.60 for predicting no change"}}, "known_limit": "Against 12 measured cases on GaN and SiC, ten of this method's conduction edges were within about 0.8 eV, as often high as low. MgO's was about 3 eV too low, and that of an oxide of Al and Ti 1.5 eV too high. So a change in the barrier for electrons between insulators was no better than predicting none.", "caveats": ["By our own rule, a cell is partly crystallised if its cations' strongest Bragg peak is over half a perfect crystal's. Glassy ones have 0.15 to 0.4 of it, and some lie between.", "The hybrid's gaps of these glasses can miss those of real films by about 2 eV either way. Silica's is 9.9 eV against a measured 8.9 (Afanas'ev and Stesmans, 2000), and MgO's barriers on GaN are 2.3 eV for holes and 0.1 for electrons, against a measured 1.2 and 2.8 (Supardan and colleagues, 2019)."], "quench_ps": 15.3, "partly_crystallised": false, "density_g_cm3": 2.111, "optical_permittivity_zz": 2.095, "gap_ev": {"r2scan": 5.097, "hse06": 6.244, "dielectric_dependent_pbe0": 9.481, "dielectric_dependent_pbe0_with_vibrations": 8.802}, "cations": {"Ca": {"anions_around": 6.333, "median_bond_angstrom": 2.381}, "P": {"anions_around": 4.0, "median_bond_angstrom": 1.563}}, "largest_force_left_ev_angstrom": 0.311, "structure_from_learned_potential": {"lattice_angstrom": [[12.619, 0.0, 0.0], [0.0, 12.619, 0.0], [0.0, 0.0, 12.619]], "sites_fractional": [["O", 0.8265, 0.8093, 0.901], ["Ca", 0.8364, 0.4123, 0.6368], ["O", 0.9646, 0.2658, 0.9254], ["O", 0.0701, 0.0764, 0.3759], ["P", 0.8755, 0.9021, 0.8375], ["O", 0.8004, 0.7337, 0.6399], ["P", 0.6418, 0.5636, 0.7799], ["O", 0.6326, 0.0001, 0.9384], ["O", 0.7521, 0.2575, 0.6064], ["P", 0.9559, 0.8503, 0.2462], ["O", 0.0294, 0.4479, 0.989], ["O", 0.5302, 0.1775, 0.1006], ["O", 0.0323, 0.0879, 0.947], ["P", 0.7196, 0.1442, 0.6043], ["O", 0.925, 0.5827, 0.095], ["O", 0.5216, 0.045, 0.369], ["O", 0.0391, 0.0506, 0.754], ["P", 0.7155, 0.6566, 0.5852], ["Ca", 0.2005, 0.6196, 0.3795], ["O", 0.2223, 0.172, 0.2507], ["O", 0.3202, 0.1592, 0.069], ["P", 0.5789, 0.8315, 0.5066], ["P", 0.6455, 0.7429, 0.0963], ["O", 0.9859, 0.9155, 0.888], ["P", 0.0752, 0.2081, 0.9695], ["O", 0.2026, 0.6529, 0.2034], ["O", 0.5557, 0.6585, 0.0951], ["O", 0.1661, 0.4729, 0.4729], ["P", 0.2719, 0.1032, 0.1729], ["P", 0.6269, 0.0342, 0.4118], ["O", 0.8827, 0.1247, 0.2389], ["O", 0.0439, 0.8963, 0.1747], ["O", 0.8816, 0.0304, 0.4202], ["O", 0.0014, 0.0822, 0.569], ["O", 0.2155, 0.874, 0.2883], ["O", 0.9825, 0.6944, 0.7198], ["O", 0.5256, 0.8576, 0.6042], ["O", 0.542, 0.6015, 0.3887], ["O", 0.7232, 0.6484, 0.8522], ["P", 0.177, 0.8928, 0.182], ["O", 0.4256, 0.5254, 0.176], ["P", 0.9177, 0.7668, 0.6591], ["P", 0.5108, 0.0042, 0.8969], ["O", 0.8929, 0.8788, 0.7193], ["O", 0.0115, 0.396, 0.5818], ["O", 0.6676, 0.8355, 0.7839], ["O", 0.3553, 0.6805, 0.4227], ["P", 0.4386, 0.1099, 0.0908], ["P", 0.2304, 0.686, 0.0928], ["O", 0.0364, 0.6603, 0.4444], ["O", 0.9785, 0.4088, 0.1883], ["O", 0.8123, 0.5825, 0.2647], ["O", 0.564, 0.3034, 0.7898], ["P", 0.4637, 0.6855, 0.3762], ["O", 0.1985, 0.0081, 0.1333], ["O", 0.945, 0.2214, 0.4325], ["O", 0.6114, 0.1343, 0.6796], ["O", 0.8575, 0.4091, 0.0162], ["O", 0.541, 0.5598, 0.8346], ["O", 0.6613, 0.7346, 0.5077], ["O", 0.5062, 0.1182, 0.8452], ["O", 0.5124, 0.8023, 0.4068], ["O", 0.1607, 0.9616, 0.6143], ["P", 0.7039, 0.7671, 0.8682], ["O", 0.915, 0.7496, 0.1882], ["O", 0.6996, 0.1668, 0.8552], ["P", 0.9548, 0.7437, 0.4411], ["P", 0.1002, 0.0547, 0.6413], ["P", 0.4421, 0.6368, 0.156], ["O", 0.1799, 0.6409, 0.9998], ["O", 0.4477, 0.7169, 0.2505], ["O", 0.3593, 0.6942, 0.0806], ["O", 0.0744, 0.2192, 0.0867], ["O", 0.6448, 0.784, 0.9773], ["O", 0.7906, 0.0571, 0.6316], ["P", 0.8444, 0.6424, 0.1733], ["P", 0.9403, 0.3855, 0.9183], ["P", 0.7342, 0.0717, 0.9262], ["O", 0.8605, 0.9261, 0.2498], ["O", 0.9158, 0.424, 0.813], ["O", 0.1522, 0.2727, 0.4892], ["O", 0.8442, 0.7349, 0.409], ["O", 0.7564, 0.6768, 0.0918], ["O", 0.8086, 0.0032, 0.8434], ["O", 0.2059, 0.819, 0.0894], ["O", 0.9617, 0.8116, 0.5515], ["O", 0.6464, 0.8262, 0.1751], ["O", 0.1594, 0.1635, 0.6564], ["O", 0.4731, 0.9141, 0.839], ["P", 0.9507, 0.4598, 0.0883], ["P", 0.9835, 0.1113, 0.4474], ["Ca", 0.041, 0.2318, 0.2622], ["P", 0.2304, 0.2426, 0.5861], ["O", 0.793, 0.0938, 0.0218], ["O", 0.7672, 0.561, 0.5445], ["O", 0.2048, 0.3558, 0.6385], ["O", 0.6647, 0.1237, 0.4886], ["O", 0.3374, 0.2069, 0.5679], ["O", 0.0058, 0.8331, 0.3549], ["P", 0.1217, 0.3902, 0.5429], ["P", 0.5908, 0.1929, 0.7862], ["O", 0.6574, 0.9234, 0.4634], ["O", 0.7157, 0.4773, 0.7526], ["P", 0.8366, 0.0418, 0.3051], ["O", 0.7149, 0.0391, 0.3157], ["P", 0.0771, 0.0064, 0.8656], ["O", 0.3865, 0.051, 0.1936], ["O", 0.1625, 0.2357, 0.8995], ["O", 0.4478, 0.0179, 0.006], ["O", 0.6313, 0.6395, 0.6735], ["O", 0.1834, 0.9664, 0.8763]]}, "structure_after_r2scan": {"lattice_angstrom": [[12.121, -0.685, 0.763], [-0.685, 11.605, 0.386], [0.763, 0.386, 12.952]], "sites_fractional": [["O", 0.8542, 0.7823, 0.8836], ["Ca", 0.8426, 0.4139, 0.6274], ["O", 0.0407, 0.3293, 0.854], ["O", 0.0638, 0.1028, 0.3228], ["P", 0.8925, 0.8942, 0.8123], ["O", 0.8036, 0.6715, 0.6818], ["P", 0.6423, 0.4912, 0.8386], ["O", 0.6639, 0.9917, 0.9764], ["O", 0.7571, 0.2441, 0.5928], ["P", 0.949, 0.857, 0.2429], ["O", 0.0538, 0.5295, 0.9337], ["O", 0.5902, 0.2277, 0.0497], ["O", 0.0633, 0.1231, 0.871], ["P", 0.7003, 0.124, 0.599], ["O", 0.9004, 0.6, 0.0652], ["O", 0.4915, 0.0071, 0.3962], ["O", 0.065, 0.0836, 0.687], ["P", 0.6857, 0.6202, 0.6431], ["Ca", 0.1446, 0.7266, 0.4647], ["O", 0.2373, 0.2543, 0.2054], ["O", 0.3644, 0.2056, 0.0398], ["P", 0.5537, 0.7941, 0.5429], ["P", 0.6451, 0.7174, 0.1383], ["O", 0.0141, 0.9261, 0.8298], ["P", 0.1232, 0.2457, 0.9107], ["O", 0.179, 0.6766, 0.2897], ["O", 0.5367, 0.6355, 0.1337], ["O", 0.1501, 0.5369, 0.5219], ["P", 0.3028, 0.1717, 0.1559], ["P", 0.6023, 0.0117, 0.4256], ["O", 0.8644, 0.1528, 0.2158], ["O", 0.06, 0.9176, 0.1857], ["O", 0.866, 0.0684, 0.4045], ["O", 0.0091, 0.1206, 0.5189], ["O", 0.1962, 0.9212, 0.3266], ["O", 0.0149, 0.723, 0.6394], ["O", 0.4685, 0.8288, 0.6179], ["O", 0.3907, 0.5293, 0.4641], ["O", 0.7287, 0.5946, 0.8921], ["P", 0.1909, 0.9292, 0.2156], ["O", 0.3931, 0.4733, 0.2235], ["P", 0.9062, 0.7609, 0.6318], ["P", 0.5346, 0.9515, 0.9634], ["O", 0.8864, 0.8725, 0.6973], ["O", 0.0157, 0.3571, 0.5881], ["O", 0.6611, 0.7908, 0.8346], ["O", 0.3245, 0.7356, 0.459], ["P", 0.4806, 0.1635, 0.0694], ["P", 0.2123, 0.6941, 0.1757], ["O", 0.9365, 0.6208, 0.4668], ["O", 0.0009, 0.4329, 0.1261], ["O", 0.8907, 0.5632, 0.265], ["O", 0.5002, 0.2097, 0.8457], ["P", 0.4043, 0.652, 0.4308], ["O", 0.233, 0.048, 0.1497], ["O", 0.9688, 0.2733, 0.3819], ["O", 0.5823, 0.1214, 0.6804], ["O", 0.8892, 0.4173, 0.9682], ["O", 0.5467, 0.4581, 0.9162], ["O", 0.6462, 0.731, 0.5963], ["O", 0.5288, 0.9958, 0.8471], ["O", 0.5262, 0.7126, 0.457], ["O", 0.1126, 0.9431, 0.5469], ["P", 0.72, 0.7234, 0.9025], ["O", 0.9028, 0.768, 0.1691], ["O", 0.6968, 0.1434, 0.827], ["P", 0.8757, 0.7145, 0.4301], ["P", 0.1055, 0.0641, 0.5668], ["P", 0.4183, 0.5979, 0.2093], ["O", 0.1381, 0.6564, 0.1001], ["O", 0.4365, 0.673, 0.3028], ["O", 0.3371, 0.6623, 0.1452], ["O", 0.0883, 0.2373, 0.0246], ["O", 0.7012, 0.7431, 0.0212], ["O", 0.7535, 0.022, 0.6264], ["P", 0.8555, 0.6306, 0.1813], ["P", 0.9827, 0.4388, 0.8657], ["P", 0.7572, 0.0796, 0.9086], ["O", 0.8594, 0.9389, 0.2548], ["O", 0.9491, 0.4868, 0.77], ["O", 0.1822, 0.338, 0.4449], ["O", 0.7723, 0.7163, 0.3843], ["O", 0.7276, 0.6278, 0.1769], ["O", 0.8224, 0.9923, 0.8349], ["O", 0.2436, 0.8403, 0.1481], ["O", 0.8766, 0.8065, 0.5241], ["O", 0.6457, 0.8216, 0.1936], ["O", 0.2141, 0.1482, 0.5391], ["O", 0.4958, 0.8317, 0.9949], ["P", 0.9674, 0.4945, 0.0369], ["P", 0.9875, 0.1516, 0.4024], ["Ca", 0.0466, 0.2673, 0.198], ["P", 0.2693, 0.2842, 0.5122], ["O", 0.8341, 0.1469, 0.964], ["O", 0.7095, 0.5303, 0.5725], ["O", 0.2227, 0.3526, 0.6086], ["O", 0.642, 0.1119, 0.4927], ["O", 0.3855, 0.2815, 0.477], ["O", 0.9732, 0.8015, 0.3458], ["P", 0.1295, 0.4104, 0.5434], ["P", 0.5682, 0.128, 0.7989], ["O", 0.6375, 0.8976, 0.4791], ["O", 0.7207, 0.4194, 0.7844], ["P", 0.8225, 0.0604, 0.2964], ["O", 0.6948, 0.0319, 0.3219], ["P", 0.1085, 0.0402, 0.7917], ["O", 0.4194, 0.1433, 0.1906], ["O", 0.2359, 0.2734, 0.8583], ["O", 0.4695, 0.0343, 0.0345], ["O", 0.609, 0.5822, 0.746], ["O", 0.2195, 0.0073, 0.7859]]}, "run_times": ["r²SCAN and HSE06 on the channel's crystal in our DFT code (4 atoms): 11 s on 16 vCPUs (Intel Xeon).", "melt, quench and vibrations of the glass with PET-MAD, 6 runs (111 atoms): 1,485 to 1,646 s each on 4 vCPUs (Intel Xeon).", "r²SCAN relaxation of the glass in our DFT code, 6 runs (111 atoms): 611 to 1,165 s each on 16 vCPUs (Intel Xeon).", "levels of the glass in our DFT code, once with HSE06 and twice with dielectric-dependent PBE0, 6 runs (111 atoms): 354 to 525 s each on 16 vCPUs (Intel Xeon).", "melt and quench of the insulator on the channel with PET-MAD, 10 runs (288 atoms): 672 to 2,153 s each on 16 vCPUs (AMD EPYC, Intel Xeon).", "r²SCAN relaxation of the stack in our DFT code, 10 runs (378 atoms): 727 to 1,660 s each on 16 vCPUs (Intel Xeon)."]}